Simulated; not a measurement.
{"formula": "Ba4GaBi", "space_group": "C2/c", "property": "relaxed structure and formation energy", "method": {"name": "r²SCAN", "program": "dft", "known_error": "On alloys and other crystals with few anions or none in our tests, it missed measured formation enthalpies by 0.05 eV per atom and volumes by 1.5% on average. Its competing phases and elements may have used any of our builds. Put on one zero, their energies agreed within 0.13 meV per atom in nine of ten, but about one magnetic run in fifty ended in another state."}, "notes": ["A learned potential took the relaxation's first steps, and DFT finished it. No distortion of lower symmetry was looked for, except any that an order of spins or orbitals brings, so the crystal may be unstable against one.", "The hull is built from a list of measured and predicted phases of these elements, in the same method. Most of those were relaxed by a learned potential and then loosely by DFT, which in a few left the potential's cell as it was.", "Without spin–orbit coupling, which lowers free atoms of Tl, Pb, Bi and Po, the cohesive energy is too high.", "The states at the Fermi level are averaged over about 0.1 eV.", "A label such as Ba1 counts that element's sites, in the structure's order.", "The formation energy is relative to bcc Ba, α-Ga and rhombohedral Bi.", "Our list of phases has no other structure of this formula, so none was compared."], "caution": "Some of these results are doubtful; see the notes after them.", "values": {"formation_energy_eV_per_atom": -0.635, "energy_above_hull_meV_per_atom": null, "cohesive_energy_eV_per_atom": 2.85, "band_gap_eV": 0.0, "states_at_fermi_level_per_eV_per_atom": 0.4, "unenhanced_sommerfeld_coefficient_mJ_per_K2_per_mol_of_atoms": 0.94, "density_g_per_cm3": 4.92, "volume_Å3_per_atom": 46.58, "magnetic_order": "ferromagnetic", "kind_of_order_is_decided_in_this_method": false, "net_moment_μB_per_formula_unit": 0.83, "formation_energy_with_spin_orbit_eV_per_atom": -0.628, "band_gap_with_spin_orbit_eV": 0.0, "states_at_fermi_level_with_spin_orbit_per_eV_per_atom": 0.41, "dimensions_of_bonding": 3, "is_polar": false, "nearest_neighbours_Å": {"Ba–Ga": 3.46, "Ba–Bi": 3.68}, "neighbours": {"Ba1": "2 Ga at 3.49 and 3.53 Å, 2 Bi at 3.68 and 3.71 Å and 8 Ba at 3.98 to 4.61 Å", "Ba2": "2 Ga at 3.46 and 3.47 Å, 2 Bi at 3.68 and 3.74 Å and 6 Ba at 3.98 to 4.35 Å", "Ga": "8 Ba at 3.46 to 3.53 Å", "Bi": "8 Ba (4 at 3.68, 2 at 3.71 and 2 at 3.74 Å)"}, "shortest_distances_of_other_pairs_Å": {"Ga–Ga": 3.91}, "lowest_mixture_of_other_formulas": null, "energy_above_that_mixture_meV_per_atom": null}, "structure": {"cell": {"a": 10.825, "b": 15.547, "c": 7.813, "beta": 121.76}, "sites": [["Ba", "8f", 0.1174, 0.1742, 0.084], ["Ba", "8f", 0.2057, 0.4403, 0.2846], ["Ga", "4e", 0, 0.9987, 0.25], ["Bi", "4e", 0, 0.6345, 0.25]], "relaxed_in": "r²SCAN", "before_relaxation": {"source": "a calculated one from the Alexandria database", "space_group": "C2/c", "cell": {"a": 10.892, "b": 15.641, "c": 7.78, "beta": 121.32}, "sites": [["Ba", "8f", 0.1174, 0.1742, 0.0831], ["Ba", "8f", 0.2045, 0.4398, 0.2858], ["Ga", "4e", 0, 0.9983, 0.25], ["Bi", "4e", 0, 0.6346, 0.25]]}}, "notes_on_the_results": {"notes": ["The values with spin–orbit coupling rest on a further run, with no atom moved and the spins started along c. All the others leave it out. The coupling's change in the states at the Fermi level is only rough, above all near a band's edge, since its tetrahedra aren't corrected for the bands' curvature.", "The magnetic order is undecided, since a rougher run with opposed spins, which are slight within the atomic spheres, ended near or below parallel spins and wasn't followed up. DFT often gives a metal weak moments that the real one lacks, so this one's may not be real."]}, "run_times": {"relaxation_and_ground_state": ["The learned potential PET-MAD, first guess at the structure, which DFT may not use (12 atoms): 15 s on 4 vCPUs (AMD EPYC).", "r²SCAN single point (12 atoms, 3×3×3 k-mesh, spin-polarised): 33 s on 4 vCPUs (AMD EPYC).", "r²SCAN single point, 9 runs (12 atoms, 90 k-points, light settings): from 11 s to 1.9 min (spin-polarised) on 16 vCPUs (AMD EPYC), summing to 5.2 min.", "r²SCAN relaxation, 5 runs (12 atoms): from 21 s (80 k-points, 5 steps) to 3.0 min (160 k-points, spin-polarised, 4 steps) on 16 vCPUs (AMD EPYC), summing to 6.1 min.", "r²SCAN single point with band energies (12 atoms, 160 k-points, bands at 129 k-points, spin-polarised): 2.2 min on 16 vCPUs (AMD EPYC).", "r²SCAN single point with density of states (12 atoms, 36 k-points, 288-point k-mesh for the density of states, spin-polarised): 51 s on 16 vCPUs (AMD EPYC).", "r²SCAN+SOC single point with density of states (12 atoms, 36 k-points, 288-point k-mesh for the density of states): 3.9 min on 16 vCPUs (AMD EPYC).", "Together these used 4.9 vCPU-hours."]}}